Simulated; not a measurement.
{"formula": "La3SnTe2", "space_group": "Immm", "property": "plasma frequency and Fermi velocity", "method": {"name": "r²SCAN+rVV10", "program": "The DFT code and BoltzTraP2 26.3.1", "known_error": "In our tests on 28 metals, its plasma frequencies missed the measured ones by 13% in the median and were mostly too high, most of all in the magnets Fe and FeSn, at 1.7 and 2.6 times the measured."}, "notes": ["BoltzTraP2 interpolated the bands from 1178 irreducible k-points. The sums over the Fermi surface are at 300 K, without spin–orbit coupling. The plasma frequency is Drude's, unscreened. All electrons are taken to have one mean free path λ, which isn't calculated. Correlations that make electrons heavier are left out."], "values": {"plasma_frequency_eV": 3.2, "rms_fermi_velocity_1e5_m_per_s": 6.07, "resistivity_times_mean_free_path_1e-16_ohm_m2": 29.6, "lowest_plasma_frequency_eV": 2.98, "highest_plasma_frequency_eV": 3.37, "resistivity_times_mean_free_path_along_best_axis_1e-16_ohm_m2": 27.2, "resistivity_times_mean_free_path_along_worst_axis_1e-16_ohm_m2": 33.3}, "structure": {"cell": {"a": 4.619, "b": 6.492, "c": 13.804}, "sites": [["La", "2a", 0, 0, 0], ["La", "4i", 0, 0, 0.3389], ["Sn", "2d", 0.5, 0, 0.5], ["Te", "4j", 0.5, 0, 0.168]], "relaxed_in": "r²SCAN+rVV10", "starting_structure": "a calculated one from the Alexandria database"}, "ground_state": {"method": "r²SCAN+rVV10", "program": "dft", "energy_above_hull_meV_per_atom": 0, "magnetic_order": "none"}, "notes_on_the_results": {"notes": ["The plasma frequency is 3.37 eV along b, 3.22 along c and 2.98 along a, with a root mean square of 3.20. On their own k-mesh, these sums have 0.37 states per eV and atom at the Fermi level.", "The resistivity times λ is 27.2 × 10⁻¹⁶ Ω m² along b, 28.8 along c and 33.3 along a, with a harmonic mean of 29.6."]}, "run_times": {"this_property": ["r²SCAN+rVV10 single point with band energies (6 atoms, 240 k-points, bands at 66 k-points): 20 s on 4 vCPUs (AMD EPYC).", "r²SCAN+rVV10 single point with band energies, 6 runs (6 atoms, 240 k-points): from 11 s (bands at 159 k-points) to 21 s (bands at 438 k-points) on 16 vCPUs (AMD EPYC), summing to 97 s.", "BoltzTraP2, band interpolation and Boltzmann transport, 4 runs (6 atoms, 4 bands): from 4 s (66 irreducible k-points) to 8 s (1,178 irreducible k-points) on 4 vCPUs (AMD EPYC), summing to 20 s.", "Together these used 29 vCPU-minutes."]}}